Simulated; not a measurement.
{"formula": "Mg2CdSe3", "space_group": "Cc", "property": "point defect", "of": {"defect": "interstitial H"}, "method": {"name": "DD-RSH-CAM supercell at one k-point, with the atoms held where r²SCAN+rVV10 left them after a search in PBEsol, and corrected for its size", "program": "VASP 6.6.1, with our DFT code for the band gap and the permittivities, and pydefect 0.10.1 for the correction", "known_error": "Hydrogen's levels were 0.13 eV from measured ones on average in eight semiconductors."}, "notes": ["Charges from +1 to −1 were calculated, in a supercell of 48 atoms whose images lie 11.2 Å apart. There, at one mean-value k-point, away from Γ, VASP relaxed eleven defect structures with PBEsol, and then, with r²SCAN+rVV10, the best at each charge that the defect held. A relaxation stops, often at its first step in the second functional, once it is predicted to gain under 4 meV more in the first or 8 meV in the second, and that gain is counted. One that runs out of steps may have up to 50 meV left. The size correction (after Kumagai and Oba) uses a static permittivity of 7.5.", "VASP then ran DD-RSH-CAM on four of the defect's structures and on the perfect cell, with the atoms held. Those are the states that were stable in r²SCAN or might become so, and the hybrid hasn't tested any other charge. The valence-band top is the perfect cell's highest level, moved by r²SCAN's step from its k-point to the true top, and the gap of 3.7 eV is DD-RSH-CAM's by our DFT code. DD-RSH-CAM's share of exact exchange falls from 100% at short range to 21% at long range, which is the inverse of the crystal's electronic permittivity, and is half way between at 0.4 Å.", "Only its likeliest places were calculated, so a lower one may have been missed. Only the nearest neighbours are listed, so longer bonds may be left out.", "The remaining notes are on the crystal's structure and ground state.", "The gap in r²SCAN+rVV10 is typically 20 to 30% too narrow, by our tests."], "structure": {"cell": {"a": 7.327, "b": 12.691, "c": 7.33, "beta": 109.48}, "sites": [["Mg", "4a", 0, 0.0828, 0], ["Mg", "4a", 0.0017, 0.2488, 0.5], ["Cd", "4a", 0.0019, 0.415, 0.001], ["Se", "4a", 0.3707, 0.0874, 0.1184], ["Se", "4a", 0.373, 0.2552, 0.6287], ["Se", "4a", 0.385, 0.4168, 0.129]], "relaxed_in": "r²SCAN+rVV10", "starting_structure": "a calculated one from the Alexandria database"}, "values": {"host_band_gap_eV": 3.67, "stable_charges": [1, -1], "transition_levels": [{"charges": "+1/-1", "above_valence_band_eV": 2.45, "below_conduction_band_eV": 1.22}]}, "ground_state": {"method": "r²SCAN+rVV10", "program": "our DFT code", "energy_above_hull_meV_per_atom": 17, "magnetic_order": "none"}, "notes_on_the_results": {"notes": ["As the Fermi level rises through the gap, the defect's charge goes from +1 to −1. (+1/−1) lies 2.45 eV above the valence-band top and 1.22 eV below the conduction-band bottom. It takes more than one electron at once (negative U), and there the charge 0 lies 0.69 eV higher.", "Counting from the valence-band top, the study from r²SCAN+rVV10's energies, in HSE06's gap of 2.9 eV, has (+1/−1) at 1.81 eV. That puts (+1/−1) 1.07 eV below HSE06's conduction-band bottom.", "At a charge of +1, it has 1 Se at 1.49 Å. At a charge of −1, it has 3 Mg at 2.03 to 2.06 Å."]}, "run_times": {"this_property": ["Our DFT code, r²SCAN DFPT permittivity and Born charges with their ground state (12 atoms, 60 k-points, further k-points of its own for the field's response): 6.3 min on 4 vCPUs (Intel Xeon Platinum 8259CL).", "Our DFT code, RPA@r²SCAN dielectric matrix at one q-point with its ground state (12 atoms, 3 k-points, 1,340 empty bands, 150 eV screening cutoff): 58 s on 16 vCPUs (AMD EPYC).", "Our DFT code, DD-RSH-CAM single point (12 atoms, 36 k-points): 2.0 min on 16 vCPUs (AMD EPYC).", "Our DFT code, DD-RSH-CAM's screened stand-in single point with band energies (12 atoms, 36 k-points, bands at 1 k-point): 3.0 min on 16 vCPUs (AMD EPYC).", "Our DFT code, r²SCAN single point, 2 runs (12 atoms): 19 s (36 k-points) and 56 s (5×5×5 k-mesh) on 4 vCPUs (Intel Xeon).", "Our DFT code, r²SCAN single point with band energies, 2 runs (12 atoms, 36 k-points): 28 s (bands at 13 k-points) and 73 s (bands at 78 k-points) on 4 vCPUs (Intel Xeon).", "Our DFT code, HSE06 single point with band energies (12 atoms, 36 k-points, bands at 1 k-point): 2.1 min on 16 vCPUs (AMD EPYC).", "Our DFT code, r²SCAN single point with band energies (12 atoms, 4×4×4 k-mesh, bands at 4 k-points): 20 s on 4 vCPUs (AMD EPYC).", "Our DFT code, r²SCAN DFPT Γ-point phonons, permittivity and Born charges with their ground state (12 atoms, 60 k-points, further k-points of its own for the field's response): 1.8 min on 16 vCPUs (AMD EPYC).", "pydefect, finite-size charge corrections, 16 runs: 2 to 3 s each on 4 vCPUs (AMD EPYC), summing to 38 s.", "Its runs, timed or not, include those on the perfect crystal, and the semilocal search for the defect's structures."]}}